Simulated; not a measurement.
{"formula": "LaInTe2", "space_group": "Amm2", "property": "shifts of the vibrations at Γ with pressure", "method": {"name": "harmonic modes at Γ, from force constants by displacements in r²SCAN+rVV10, in cells with 1% less and more volume, with the shape and atoms relaxed", "program": "The DFT code, with our own scripts for the modes and their slopes", "known_error": "In our tests on 14 insulators without moments, half of 62 measured slopes, all under 10 cm⁻¹ per GPa, were met within 0.4, and nine in ten within 1.1."}, "notes": ["A Grüneisen parameter is −d ln ν/d ln V, and a slope is that times the frequency over the bulk modulus, both at zero pressure and 0 K.", "Under 50 cm⁻¹ neither a Grüneisen parameter nor a slope counts as a value, since a small error in the forces can change them much.", "In our tests, two codes' Grüneisen parameters differed by up to 0.15 for lines above 170 cm⁻¹, and mostly by up to 0.4 for those from 90 to 150, and none under 90 was compared. For a line near 90 cm⁻¹ that pressure softens fast, they were −5.9 and −4.4.", "Polar modes are taken at their transverse frequencies.", "The values leave out spin–orbit coupling."], "caution": "Some of these results are doubtful; see the notes after them.", "values": {"highest_mode_slope_cm-1_per_GPa": 3.6, "highest_mode_gruneisen_parameter": 1.2, "least_gruneisen_parameter_of_modes_from_50_cm-1": 1.1, "modes": [{"frequency_cm-1": 14, "symmetry": "B2", "allowed_in": "Raman and infrared", "gruneisen_parameter": null, "slope_cm-1_per_GPa": null, "kinetic_energy_and_motion": "In 75%; stretches In–Te"}, {"frequency_cm-1": 67, "symmetry": "B1", "allowed_in": "Raman and infrared", "gruneisen_parameter": 1.6, "slope_cm-1_per_GPa": 2.1, "kinetic_energy_and_motion": "Te 65%, La 23%"}, {"frequency_cm-1": 92, "symmetry": "B1", "allowed_in": "Raman and infrared", "gruneisen_parameter": 2.3, "slope_cm-1_per_GPa": 4.0, "kinetic_energy_and_motion": "In 59%, Te 40%; stretches In–Te"}, {"frequency_cm-1": 94, "symmetry": "B2", "allowed_in": "Raman and infrared", "gruneisen_parameter": 2.1, "slope_cm-1_per_GPa": 3.7, "kinetic_energy_and_motion": "Te 94%; stretches In–Te"}, {"frequency_cm-1": 96, "symmetry": "A1", "allowed_in": "Raman and infrared", "gruneisen_parameter": 1.1, "slope_cm-1_per_GPa": 2.1, "kinetic_energy_and_motion": "Te 78%, In 21%"}, {"frequency_cm-1": 118, "symmetry": "A1", "allowed_in": "Raman and infrared", "gruneisen_parameter": 2.0, "slope_cm-1_per_GPa": 4.6, "kinetic_energy_and_motion": "La 66%, Te 34%"}, {"frequency_cm-1": 130, "symmetry": "B2", "allowed_in": "Raman and infrared", "gruneisen_parameter": 2.3, "slope_cm-1_per_GPa": 5.8, "kinetic_energy_and_motion": "La 55%, Te 45%"}, {"frequency_cm-1": 133, "symmetry": "B1", "allowed_in": "Raman and infrared", "gruneisen_parameter": 2.5, "slope_cm-1_per_GPa": 6.4, "kinetic_energy_and_motion": "La 49%, Te 45%"}, {"frequency_cm-1": 164, "symmetry": "A1", "allowed_in": "Raman and infrared", "gruneisen_parameter": 1.2, "slope_cm-1_per_GPa": 3.6, "kinetic_energy_and_motion": "In 56%, Te 38%; stretches In–Te"}], "bulk_modulus_GPa": 52, "percent_change_of_axes_for_1_percent_of_volume": {"a": 0.33, "b": 0.33, "c": 0.34}}, "structure": {"cell": {"a": 4.653, "b": 4.427, "c": 12.048}, "sites": [["La", "2a", 0, 0, 0], ["In", "2b", 0.5, 0, 0.1981], ["Te", "2a", 0, 0, 0.7104], ["Te", "2b", 0.5, 0, 0.4344]], "relaxed_in": "r²SCAN+rVV10", "starting_structure": "a calculated one from the Alexandria database"}, "ground_state": {"method": "r²SCAN+rVV10", "program": "dft", "energy_above_hull_meV_per_atom": 0, "magnetic_order": "none"}, "notes_on_the_results": {"notes": ["The lowest frequency is too near zero to tell whether the crystal would distort, since for such a vibration a real one under 20 cm⁻¹ can't be told from an imaginary one.", "In its harmonic spectrum, by frozen waves, a mode at Γ or on the zone's boundary is too soft, beside the calculation's noise, to be sure of its frequency or that it's real.", "The remaining notes are on the crystal's structure and ground state.", "In r²SCAN+rVV10, a gap as narrow as this crystal's is often half the real one, or less."]}, "run_times": {"this_property": ["r²SCAN+rVV10 relaxation in a fixed cell, 6 runs (4 atoms, 324 k-points): from 13 s (1 step) to 39 s (5 steps) on 4 vCPUs (AMD EPYC), summing to 2.8 min.", "r²SCAN+rVV10 finite-difference Γ-point phonons with their ground state, 4 runs (4 atoms): from 52 s (324 k-points) to 3.4 min (1,200 k-points) on 16 vCPUs, summing to 9.4 min.", "Together these used 2.7 vCPU-hours."]}}